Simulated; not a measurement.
{"formula": "Zn2SnGeAs4", "space_group": "I-4", "property": "phonon spectrum", "method": {"name": "harmonic phonons by finite displacements in r²SCAN", "program": "The DFT code for the forces and phonopy 4.13 for the interpolation, with our own scripts for the force constants and sums", "known_error": "In our tests of r²SCAN on insulators without moments, the highest optical frequency at Γ, without any longitudinal shift, was typically 1.3% from the measured one (91 crystals) and the entropy at 298 K 1.2% (62), with nine in ten within about 6 and 4%, but one soft polar mode was 30% too low."}, "notes": ["The force constants are from frozen waves at 4 distinct wavevectors, on a superlattice that is at least 11 Å across.", "The LO–TO splitting is from Born charges and ε∞ found by perturbation theory with r²SCAN.", "The optical frequencies at Γ are without the shift of the longitudinal modes.", "The sums over the modes are given whether or not the crystal survives to each temperature, and leave out anharmonicity and thermal expansion.", "An instability between the calculated wavevectors could be missed, as could a weak one to a uniform strain.", "The Debye temperature is that of a Debye spectrum with the same mean frequency, and can lie far from the usual one, which rests on the sound waves.", "The dispersion's lines are in the reciprocal axes of the conventional cell, and run from Γ up to the wave that doubles the primitive cell. A point with * is interpolated, which is least sure for the lowest branches, and can make a real mode imaginary. At ζ = 0 the longitudinal modes have their shift for that direction.", "Wavevectors q are in the reciprocal axes of the conventional cell.", "The values leave out spin–orbit coupling."], "caution": "The crystal's structure or ground state is in some doubt; see the notes after the results.", "values": {"has_imaginary_modes": false, "highest_frequency_cm-1": 268, "optical_frequencies_at_gamma_cm-1": [70, 70, 87, 97, 100, 100, 175, 175, 187, 190, 204, 208, 223, 223, 230, 232, 232, 246, 257, 257, 257], "highest_longitudinal_frequency_at_gamma_cm-1": 268, "frequencies_at_zone_boundary_cm-1": {"q = (1/2, 1/2, 0)": [53, 55, 56, 59, 66, 69, 92, 94, 145, 147, 181, 184, 206, 210, 214, 214, 229, 229, 230, 235, 245, 258, 259, 261], "q = (0, 0, 1)": [59, 59, 65, 65, 69, 72, 72, 79, 117, 125, 192, 192, 206, 213, 221, 222, 222, 232, 232, 233, 245, 260, 260, 265], "q = (1/2, 0, 1/2)": [61, 67, 72, 76, 78, 85, 100, 103, 120, 130, 161, 167, 198, 200, 216, 223, 227, 229, 232, 241, 245, 249, 263, 265]}, "dispersion_cm-1": {"(ζ, 0, 0)": {"ζ = 0": [0, 0, 0, 70, 70, 87, 97, 100, 100, 175, 176, 187, 190, 204, 208, 223, 224, 230, 232, 236, 246, 257, 257, 268], "ζ = 1/4*": [36, 42, 58, 74, 77, 80, 91, 99, 103, 162, 167, 192, 196, 198, 200, 222, 227, 230, 232, 240, 246, 253, 260, 267], "ζ = 1/2*": [62, 66, 68, 71, 82, 91, 97, 101, 117, 141, 150, 177, 187, 209, 215, 223, 227, 229, 232, 242, 244, 249, 263, 265], "ζ = 3/4*": [65, 66, 70, 72, 74, 77, 81, 87, 122, 130, 166, 186, 196, 218, 218, 224, 227, 230, 236, 237, 239, 255, 262, 263], "ζ = 1": [59, 59, 65, 65, 69, 72, 72, 79, 117, 125, 192, 192, 206, 213, 221, 222, 222, 232, 232, 233, 245, 260, 260, 265]}, "(ζ, ζ, 0)": {"ζ = 0": [0, 0, 0, 70, 70, 87, 97, 100, 100, 175, 176, 187, 190, 204, 208, 223, 224, 230, 232, 236, 246, 257, 257, 268], "ζ = 1/8*": [23, 28, 45, 70, 77, 82, 91, 98, 103, 167, 173, 194, 194, 198, 202, 223, 224, 231, 233, 239, 246, 255, 258, 267], "ζ = 1/4*": [43, 56, 68, 72, 74, 81, 91, 95, 99, 164, 174, 185, 194, 200, 204, 224, 225, 231, 232, 239, 246, 254, 259, 264], "ζ = 3/8*": [55, 60, 61, 66, 72, 72, 81, 99, 121, 166, 176, 181, 196, 208, 211, 223, 227, 228, 231, 237, 245, 256, 260, 261], "ζ = 1/2": [53, 55, 56, 59, 66, 69, 92, 94, 145, 147, 181, 184, 206, 210, 214, 214, 229, 229, 230, 235, 245, 258, 259, 261]}, "(0, 0, ζ)": {"ζ = 0": [0, 0, 0, 70, 70, 87, 97, 100, 100, 175, 175, 187, 190, 205, 208, 223, 223, 232, 232, 235, 246, 257, 257, 267], "ζ = 1/4*": [17, 17, 32, 71, 71, 84, 95, 95, 95, 178, 178, 189, 189, 193, 220, 223, 223, 232, 232, 235, 245, 258, 258, 266], "ζ = 1/2*": [33, 33, 62, 71, 71, 77, 86, 86, 90, 170, 185, 185, 194, 201, 223, 223, 226, 232, 232, 236, 243, 259, 259, 266], "ζ = 3/4*": [49, 49, 69, 69, 71, 77, 77, 82, 94, 147, 190, 190, 202, 209, 222, 222, 224, 232, 232, 235, 243, 260, 260, 265], "ζ = 1": [59, 59, 65, 65, 69, 72, 72, 79, 117, 125, 192, 192, 206, 213, 221, 222, 222, 232, 232, 233, 245, 260, 260, 265]}}, "density_of_states": {"bin_width_cm-1": 20, "percent_of_modes": [0, 1, 5, 17, 11, 2, 2, 4, 8, 4, 9, 20, 11, 7]}, "mean_frequency_cm-1": 166, "mean_frequency_by_element_cm-1": {"Zn": 148, "Sn": 138, "Ge": 188, "As": 177}, "debye_temperature_of_the_mean_frequency_K": 319, "widest_gap_cm-1": 0, "zero_point_energy_meV_per_atom": 30.9, "vibrational_free_energy_meV_per_atom": {"50 K": 30, "100 K": 26, "200 K": 6, "298 K": -25, "600 K": -162, "1000 K": -404}, "vibrational_entropy_J_per_K_mol_atoms": {"50 K": 4.3, "100 K": 12.2, "200 K": 25.5, "298 K": 34.6, "600 K": 51.4, "1000 K": 64.0}, "isochoric_heat_capacity_J_per_K_mol_atoms": {"50 K": 7.6, "100 K": 15.7, "200 K": 21.8, "298 K": 23.4, "600 K": 24.6, "1000 K": 24.8}, "isochoric_specific_heat_at_298_K_J_per_g_K": 0.301, "mean_on_site_force_constant_N_per_m": {"Zn": 101, "Sn": 173, "Ge": 178, "As": 161}, "rms_displacement_along_one_axis_at_298_K_Å": {"Zn": 0.109, "Sn": 0.094, "Ge": 0.09, "As": 0.092}, "rms_displacement_along_one_axis_at_0_K_Å": {"Zn": 0.048, "Sn": 0.038, "Ge": 0.041, "As": 0.041}, "rms_displacement_by_axis_at_298_K_Å": {"Zn": {"c": 0.109, "perpendicular to c": 0.109}, "Sn": {"c": 0.092, "perpendicular to c": 0.095}, "Ge": {"c": 0.088, "perpendicular to c": 0.091}, "As": {"c": 0.092, "perpendicular to c": 0.092}}}, "structure": {"cell": {"a": 5.768, "c": 11.494}, "sites": [["Zn", "2a", 0, 0, 0], ["Zn", "2c", 0, 0.5, 0.25], ["Sn", "2b", 0, 0, 0.5], ["Ge", "2d", 0, 0.5, 0.75], ["As", "8g", 0.236, 0.2392, 0.8698]], "relaxed_in": "r²SCAN", "starting_structure": "a calculated one from the Open Quantum Materials Database"}, "ground_state": {"method": "r²SCAN", "program": "dft", "energy_above_hull_meV_per_atom": 6, "magnetic_order": "none"}, "notes_on_the_results": {"notes": ["The zone's boundary is listed only where a wave doubles the cell. The softest mode there has 41% of its kinetic energy on As, 33% on Sn and 25% on Zn, and moves the atoms mostly perpendicular to c.", "The spectrum has no gap wider than 6 cm⁻¹.", "The remaining notes are on the crystal's structure and ground state.", "In r²SCAN, a gap as narrow as this crystal's is often half the real one, or less."]}, "run_times": {"this_property": ["r²SCAN single point (8 atoms, 288 k-points): 20 s on 4 vCPUs (AMD EPYC).", "r²SCAN single point, 58 runs: from 13 s (8 atoms, 288 k-points) to 46 s (16 atoms, 144 k-points) on 16 vCPUs, summing to 32 min.", "r²SCAN DFPT permittivity and Born charges with their ground state (8 atoms, 200 k-points, further k-points of its own for the field's response): 2.0 min on 16 vCPUs (AMD EPYC).", "phonopy, phonon spectrum and thermal properties from given force constants (8 atoms): 3 s on 4 vCPUs (AMD EPYC).", "phonopy, phonon density of states from given force constants (8 atoms): 2 s on 4 vCPUs (AMD EPYC).", "phonopy, phonon dispersion from given force constants (8 atoms): 2 s on 4 vCPUs (AMD EPYC).", "Together these used 9.0 vCPU-hours."]}}